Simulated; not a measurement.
{"material": "amorphous Al₀.₇Si₀.₃O₁.₆₅ on InAlAs₂", "family": "amorphous insulators on silicon, germanium and other cubic channels", "design": {"channel": "InAlAs2", "host": "Al", "guest": "Si", "share": 0.3, "nitrogen": 0}, "what": "one periodic stack of amorphous Al₀.₇Si₀.₃O₁.₆₅ and InAlAs₂(001), with two interfaces", "formula": "Al68In24As40O116Si19", "method": "A stack is periodic, with two abrupt interfaces on InAlAs₂(001), and has no native oxide, interlayer, hydrogen or fixed charge. Both of the channel's faces end in Al and In. The insulator has just enough extra anions to take the electrons of the faces' cut bonds. The channel is an unstrained, ordered cell of eight atoms, and not a random alloy. The insulator was melted and quenched between the faces by the learned potential PET-MAD, with every mass set to 25 u, under restraints that keep the channel whole, its back bonds free of anions, the anions apart and the film unpolarised. Then r²SCAN relaxed it for up to about eight steps at one k-point, with the channel's inner planes held, and lined up the two sides by the potentials at their atoms. The insulator's edges are medians over 6 cells of the glass alone, which PET-MAD quenched and r²SCAN relaxed. They are from PBE0 with 1/ε∞ of exact exchange, in one snapshot of PET-MAD's zero-point and 300 K vibrations. The channel's edges are HSE06's at r²SCAN's lattice, with the valence edge raised as spin–orbit coupling raises r²SCAN's. The code is our DFT code, but for the channel's lattice and spin–orbit shift and the glass's ε∞, which are VASP's.", "check_against_measurements": {"summary": "This method failed its check, against internal photoemission from one group on 12 channels and photoemission from seven groups on silicon. Between channels, a change in the insulator's conduction edge over the channel's valence edge was 0.68 eV off (root mean square), where 0.5 was allowed and predicting no change gives 0.70. A change of insulator was 0.69 eV off for electrons, against 0.64, and 0.87 for holes, against 0.92. Without silica, both were about twice as far off as predicting no change. Against internal photoemission, the conduction edges of insulators other than silica lay 0.5 eV too low on silicon, on average, and 0.5 eV too high on germanium. Barriers for holes were 0.7 eV too high on average, and Al₂O₃'s and HfO₂'s on silicon 0.9 to 2.3 eV too high. Nine of the alloy channels weren't compared, SiGe among them. The channel's gap, which the barrier for electrons subtracts, is unchecked, as are the density, the permittivity and the bonds.", "properties": {}}, "caveats": ["The potential feels no long-range field, and it sets where the ions near the interface end up, and so the interface's dipole. Melting eight pairs again in r²SCAN moved their mean barriers by up to 0.7 eV, and the standard errors leave that out.", "A stack has a gap if r²SCAN gives it over 0.3 eV at its one k-point. The others are averaged in, and the mean is unsound if they are the majority.", "By our own rule, a cell is partly crystallised if its cations' strongest Bragg peak is over half a perfect crystal's. Glassy ones have 0.15 to 0.4 of it, and some lie between.", "The hybrid's gaps of these glasses can miss those of real films by about 2 eV either way. Silica's is 9.9 eV against a measured 8.9 (Afanas'ev and Stesmans, 2000)."], "against_photoemission": "This very pair wasn't compared. In the check's Al₂O₃ on InAlAs₂, the insulator's conduction edge over the channel's valence edge is 0.50 eV below one group's measured value, and the barrier for holes is 1.56 eV above what follows from that group's gap of the insulator. This design may miss by another amount.", "this_stack": {"electron_barrier_ev": 2.72, "hole_barrier_ev": 3.792, "r2scan_gap_at_one_k_point_ev": 1.861}, "mean_of_all_stacks": {"electron_barrier_ev": 2.9, "hole_barrier_ev": 3.607, "percent_with_a_gap": 100.0}, "partly_crystallised": false, "strongest_bragg_peak_of_the_cations": 0.189, "mean_atom_of_the_channel_faces": {"bonds_to_insulator_anions": 2.0, "bonds_to_insulator_cations": 0.312, "bonds_along_the_face": 0.0, "share_with_under_four_bonds": 0.062}, "largest_force_left_ev_angstrom": 0.077, "quench_ps": 13.8, "structure_from_learned_potential": {"lattice_angstrom": [[11.771, 0.0, 0.0], [0.0, 11.771, 0.0], [0.0, 0.0, 33.149]], "sites_fractional": [["Al", 0.0216, 0.9856, 0.4542], ["In", 0.2585, 0.2622, 0.4293], ["Al", 0.0463, 0.5527, 0.4443], ["In", 0.2648, 0.7575, 0.4457], ["Al", 0.5425, 0.0304, 0.4351], ["In", 0.7417, 0.2513, 0.4378], ["Al", 0.4814, 0.4759, 0.4366], ["In", 0.7699, 0.7811, 0.4473], ["As", 0.1139, 0.3952, 0.3973], ["As", 0.3949, 0.1277, 0.3937], ["As", 0.1288, 0.8821, 0.4008], ["As", 0.3876, 0.6277, 0.3981], ["As", 0.6161, 0.3776, 0.3927], ["As", 0.9082, 0.1282, 0.4069], ["As", 0.6262, 0.8756, 0.3964], ["As", 0.8922, 0.6384, 0.4018], ["Al", 0.0029, 0.2539, 0.3564], ["In", 0.2537, 0.0028, 0.3535], ["Al", 0.0058, 0.7569, 0.356], ["In", 0.256, 0.5071, 0.3523], ["Al", 0.5042, 0.2531, 0.3511], ["In", 0.764, 0.0117, 0.3572], ["Al", 0.5051, 0.7513, 0.3547], ["In", 0.7592, 0.5111, 0.3556], ["As", 0.1142, 0.125, 0.3107], ["As", 0.3858, 0.375, 0.3107], ["As", 0.1142, 0.625, 0.3107], ["As", 0.3858, 0.875, 0.3107], ["As", 0.6142, 0.125, 0.3107], ["As", 0.8858, 0.375, 0.3107], ["As", 0.6142, 0.625, 0.3107], ["As", 0.8858, 0.875, 0.3107], ["Al", 0.0, 0.0, 0.2663], ["In", 0.25, 0.25, 0.2663], ["Al", 0.0, 0.5, 0.2663], ["In", 0.25, 0.75, 0.2663], ["Al", 0.5, 0.0, 0.2663], ["In", 0.75, 0.25, 0.2663], ["Al", 0.5, 0.5, 0.2663], ["In", 0.75, 0.75, 0.2663], ["As", 0.1142, 0.375, 0.2219], ["As", 0.3858, 0.125, 0.2219], ["As", 0.1142, 0.875, 0.2219], ["As", 0.3858, 0.625, 0.2219], ["As", 0.6142, 0.375, 0.2219], ["As", 0.8858, 0.125, 0.2219], ["As", 0.6142, 0.875, 0.2219], ["As", 0.8858, 0.625, 0.2219], ["Al", 0.0, 0.25, 0.1775], ["In", 0.25, 0.0, 0.1775], ["Al", 0.0, 0.75, 0.1775], ["In", 0.25, 0.5, 0.1775], ["Al", 0.5, 0.25, 0.1775], ["In", 0.75, 0.0, 0.1775], ["Al", 0.5, 0.75, 0.1775], ["In", 0.75, 0.5, 0.1775], ["As", 0.1142, 0.125, 0.1332], ["As", 0.3858, 0.375, 0.1332], ["As", 0.1142, 0.625, 0.1332], ["As", 0.3858, 0.875, 0.1332], ["As", 0.6142, 0.125, 0.1332], ["As", 0.8858, 0.375, 0.1332], ["As", 0.6142, 0.625, 0.1332], ["As", 0.8858, 0.875, 0.1332], ["Al", 0.0012, 0.0037, 0.0892], ["In", 0.2503, 0.2509, 0.0879], ["Al", 0.9876, 0.5111, 0.0906], ["In", 0.2418, 0.7593, 0.0885], ["Al", 0.4976, 0.9981, 0.088], ["In", 0.7493, 0.2544, 0.0871], ["Al", 0.4992, 0.5002, 0.0874], ["In", 0.7481, 0.7456, 0.0861], ["As", 0.1055, 0.3871, 0.0521], ["As", 0.3841, 0.1232, 0.0427], ["As", 0.1069, 0.8833, 0.0419], ["As", 0.3777, 0.6301, 0.0443], ["As", 0.6134, 0.38, 0.0411], ["As", 0.9054, 0.1396, 0.0457], ["As", 0.5959, 0.861, 0.0421], ["As", 0.8811, 0.6225, 0.0396], ["Al", 0.0007, 0.2928, 0.9976], ["In", 0.2591, 0.9914, 0.9963], ["Al", 0.9985, 0.7516, 0.9956], ["In", 0.2038, 0.5385, 0.0085], ["Al", 0.5341, 0.2193, 0.0015], ["In", 0.7543, 0.0012, 0.0205], ["Al", 0.4504, 0.7593, 0.992], ["In", 0.7662, 0.4728, 0.9918], ["O", 0.9935, 0.9727, 0.5977], ["O", 0.5709, 0.189, 0.8072], ["Si", 0.2407, 0.0297, 0.9079], ["O", 0.1613, 0.1737, 0.6432], ["Al", 0.6433, 0.4039, 0.6177], ["Al", 0.6189, 0.8885, 0.8838], ["Al", 0.1242, 0.068, 0.6042], ["O", 0.416, 0.3278, 0.538], ["Si", 0.6373, 0.4914, 0.8963], ["O", 0.1042, 0.6761, 0.4682], ["O", 0.3842, 0.5352, 0.6939], ["Si", 0.9186, 0.6867, 0.6196], ["O", 0.9432, 0.5554, 0.6239], ["Si", 0.8957, 0.4966, 0.5084], ["O", 0.5239, 0.9581, 0.8443], ["O", 0.0648, 0.4123, 0.8256], ["Al", 0.1093, 0.7601, 0.6725], ["Al", 0.555, 0.1119, 0.8533], ["Al", 0.1405, 0.6124, 0.9232], ["Si", 0.1781, 0.3424, 0.9356], ["O", 0.2792, 0.4968, 0.5139], ["O", 0.13, 0.7485, 0.895], ["O", 0.6498, 0.1139, 0.45], ["O", 0.1625, 0.2228, 0.8003], ["Al", 0.8061, 0.9663, 0.7659], ["Al", 0.5308, 0.6219, 0.5928], ["Al", 0.2073, 0.484, 0.8125], ["O", 0.7924, 0.9734, 0.6567], ["O", 0.5225, 0.7447, 0.781], ["O", 0.4894, 0.5321, 0.8886], ["O", 0.5232, 0.2231, 0.949], ["O", 0.7926, 0.3594, 0.6282], ["Al", 0.8366, 0.1324, 0.8196], ["Si", 0.8132, 0.8836, 0.9362], ["O", 0.284, 0.3366, 0.6486], ["O", 0.0889, 0.9024, 0.6803], ["Si", 0.0821, 0.8607, 0.5861], ["Al", 0.6742, 0.1157, 0.9438], ["O", 0.0446, 0.1023, 0.7342], ["O", 0.0966, 0.3334, 0.8976], ["Si", 0.4488, 0.0263, 0.5185], ["Al", 0.1945, 0.1238, 0.7553], ["O", 0.6142, 0.0425, 0.9006], ["O", 0.3489, 0.5738, 0.8187], ["O", 0.744, 0.9732, 0.5737], ["O", 0.6247, 0.754, 0.5709], ["O", 0.2515, 0.7092, 0.661], ["O", 0.8964, 0.4402, 0.5515], ["O", 0.5704, 0.9345, 0.6294], ["O", 0.161, 0.9494, 0.7647], ["O", 0.6014, 0.3017, 0.5824], ["Al", 0.3526, 0.6755, 0.7004], ["Al", 0.1513, 0.6358, 0.7562], ["O", 0.6658, 0.8102, 0.6913], ["O", 0.1782, 0.4816, 0.948], ["O", 0.3086, 0.6665, 0.9146], ["O", 0.3355, 0.8371, 0.971], ["Al", 0.9976, 0.4199, 0.8762], ["O", 0.4915, 0.767, 0.881], ["O", 0.1136, 0.6786, 0.9718], ["O", 0.7844, 0.0053, 0.957], ["Al", 0.3983, 0.4475, 0.6529], ["Al", 0.2862, 0.1948, 0.8358], ["O", 0.4628, 0.7313, 0.6227], ["Al", 0.4089, 0.8718, 0.8554], ["Si", 0.7587, 0.2856, 0.8875], ["O", 0.6194, 0.3357, 0.5058], ["O", 0.5739, 0.531, 0.471], ["O", 0.6818, 0.5184, 0.9398], ["O", 0.0848, 0.3791, 0.6798], ["O", 0.0515, 0.7534, 0.6179], ["O", 0.881, 0.7424, 0.6616], ["O", 0.9424, 0.7682, 0.8353], ["O", 0.237, 0.2597, 0.4969], ["O", 0.504, 0.6757, 0.9535], ["O", 0.5348, 0.3744, 0.6558], ["O", 0.0054, 0.4645, 0.4823], ["O", 0.061, 0.819, 0.5409], ["Si", 0.6629, 0.4688, 0.5004], ["O", 0.8638, 0.1555, 0.6148], ["Si", 0.1977, 0.1287, 0.5171], ["Al", 0.929, 0.4246, 0.6019], ["Si", 0.8534, 0.8622, 0.8488], ["O", 0.3163, 0.0603, 0.5247], ["O", 0.1932, 0.9343, 0.5977], ["Al", 0.4011, 0.209, 0.9211], ["Al", 0.694, 0.5006, 0.8097], ["O", 0.3094, 0.9142, 0.8904], ["O", 0.8689, 0.2372, 0.6906], ["Al", 0.2395, 0.8148, 0.9263], ["O", 0.0387, 0.5635, 0.8853], ["Al", 0.3213, 0.6718, 0.6156], ["O", 0.5849, 0.2949, 0.7383], ["Al", 0.6506, 0.0243, 0.6625], ["Al", 0.5527, 0.8586, 0.7367], ["O", 0.9374, 0.8665, 0.4714], ["O", 0.2539, 0.6914, 0.5706], ["O", 0.6909, 0.5564, 0.8585], ["Si", 0.1407, 0.3194, 0.641], ["Al", 0.5457, 0.8038, 0.6579], ["O", 0.6858, 0.8791, 0.7666], ["Al", 0.4271, 0.4588, 0.8389], ["O", 0.6378, 0.5471, 0.6146], ["Si", 0.6079, 0.3064, 0.7859], ["O", 0.8961, 0.9078, 0.7294], ["O", 0.3816, 0.3795, 0.4588], ["O", 0.0039, 0.3135, 0.7571], ["O", 0.789, 0.4472, 0.4794], ["O", 0.7406, 0.1787, 0.8551], ["Al", 0.9263, 0.1932, 0.7347], ["O", 0.9554, 0.2104, 0.8264], ["O", 0.4378, 0.1779, 0.6857], ["O", 0.5706, 0.0046, 0.7066], ["Al", 0.7463, 0.6886, 0.544], ["Al", 0.8127, 0.847, 0.6868], ["O", 0.897, 0.8124, 0.965], ["Al", 0.5224, 0.7615, 0.5203], ["O", 0.1351, 0.1438, 0.5589], ["O", 0.2262, 0.2583, 0.7268], ["O", 0.6709, 0.7579, 0.4991], ["O", 0.1775, 0.4831, 0.7587], ["Al", 0.3825, 0.7, 0.7916], ["O", 0.3116, 0.0902, 0.795], ["Si", 0.8053, 0.2307, 0.6486], ["Al", 0.0014, 0.7505, 0.5005], ["Al", 0.2844, 0.1976, 0.6819], ["Al", 0.5603, 0.2626, 0.689], ["Si", 0.3265, 0.3729, 0.5054], ["Al", 0.429, 0.0509, 0.7174], ["O", 0.5026, 0.9137, 0.5427], ["O", 0.325, 0.0897, 0.9405], ["O", 0.7336, 0.362, 0.794], ["Si", 0.0437, 0.2885, 0.8045], ["Al", 0.3273, 0.631, 0.5314], ["O", 0.4286, 0.9415, 0.754], ["O", 0.3096, 0.3211, 0.9263], ["O", 0.1318, 0.6306, 0.8109], ["O", 0.1249, 0.2633, 0.971], ["Al", 0.0569, 0.6892, 0.8529], ["O", 0.5259, 0.1357, 0.5319], ["O", 0.3275, 0.8262, 0.8152], ["O", 0.7628, 0.2273, 0.9307], ["O", 0.8198, 0.1193, 0.7652], ["O", 0.6926, 0.828, 0.9243], ["O", 0.6714, 0.1804, 0.6606], ["O", 0.305, 0.3686, 0.8335], ["O", 0.8546, 0.9751, 0.8178], ["O", 0.9057, 0.3828, 0.9772], ["O", 0.4576, 0.9817, 0.4729], ["Si", 0.4472, 0.6583, 0.9105], ["O", 0.7178, 0.8212, 0.8442], ["Al", 0.0528, 0.9512, 0.7267], ["O", 0.8887, 0.6435, 0.508], ["O", 0.2924, 0.6927, 0.7494], ["O", 0.8492, 0.7252, 0.5806], ["Al", 0.129, 0.3703, 0.7287], ["O", 0.0594, 0.3496, 0.6044], ["O", 0.2806, 0.0652, 0.7106], ["Al", 0.8493, 0.0102, 0.6066], ["O", 0.2064, 0.1126, 0.8724], ["O", 0.4745, 0.6308, 0.5433], ["O", 0.859, 0.374, 0.8773], ["O", 0.3726, 0.7414, 0.4946], ["Al", 0.6672, 0.7507, 0.7972], ["O", 0.4229, 0.1802, 0.8683], ["O", 0.3935, 0.5361, 0.6104], ["O", 0.0764, 0.687, 0.7168], ["O", 0.119, 0.0702, 0.4818], ["Si", 0.543, 0.2713, 0.541], ["Al", 0.301, 0.9431, 0.7816], ["O", 0.1617, 0.9515, 0.9382], ["O", 0.6942, 0.5482, 0.5375], ["O", 0.458, 0.7844, 0.7002], ["O", 0.7231, 0.6228, 0.7837], ["O", 0.6422, 0.1208, 0.9971], ["O", 0.6361, 0.3567, 0.8842], ["Al", 0.6189, 0.9036, 0.5794], ["O", 0.8764, 0.9117, 0.8929], ["O", 0.5416, 0.4246, 0.8069]]}, "structure_after_r2scan": {"lattice_angstrom": [[11.771, 0.0, 0.0], [0.0, 11.771, 0.0], [0.0, 0.0, 33.149]], "sites_fractional": [["Al", 0.0159, 0.9789, 0.4553], ["In", 0.2543, 0.2548, 0.4302], ["Al", 0.0413, 0.5455, 0.4457], ["In", 0.2592, 0.7504, 0.447], ["Al", 0.54, 0.0258, 0.437], ["In", 0.738, 0.2435, 0.4392], ["Al", 0.4771, 0.4691, 0.4379], ["In", 0.7635, 0.7745, 0.4493], ["As", 0.1112, 0.3901, 0.3985], ["As", 0.3938, 0.1241, 0.3949], ["As", 0.1257, 0.8774, 0.4021], ["As", 0.3859, 0.6242, 0.3996], ["As", 0.6141, 0.3725, 0.3941], ["As", 0.9056, 0.1247, 0.4074], ["As", 0.6239, 0.8716, 0.3977], ["As", 0.8888, 0.6352, 0.403], ["Al", 0.0006, 0.2511, 0.3564], ["In", 0.251, 0.9998, 0.3542], ["Al", 0.0031, 0.7538, 0.3566], ["In", 0.2536, 0.5039, 0.3532], ["Al", 0.5015, 0.2509, 0.3515], ["In", 0.7613, 0.0079, 0.3577], ["Al", 0.5026, 0.749, 0.3551], ["In", 0.7563, 0.5078, 0.3563], ["As", 0.1142, 0.125, 0.3107], ["As", 0.3858, 0.375, 0.3107], ["As", 0.1142, 0.625, 0.3107], ["As", 0.3858, 0.875, 0.3107], ["As", 0.6142, 0.125, 0.3107], ["As", 0.8858, 0.375, 0.3107], ["As", 0.6142, 0.625, 0.3107], ["As", 0.8858, 0.875, 0.3107], ["Al", 0.0, 0.0, 0.2663], ["In", 0.25, 0.25, 0.2663], ["Al", 0.0, 0.5, 0.2663], ["In", 0.25, 0.75, 0.2663], ["Al", 0.5, 0.0, 0.2663], ["In", 0.75, 0.25, 0.2663], ["Al", 0.5, 0.5, 0.2663], ["In", 0.75, 0.75, 0.2663], ["As", 0.1142, 0.375, 0.2219], ["As", 0.3858, 0.125, 0.2219], ["As", 0.1142, 0.875, 0.2219], ["As", 0.3858, 0.625, 0.2219], ["As", 0.6142, 0.375, 0.2219], ["As", 0.8858, 0.125, 0.2219], ["As", 0.6142, 0.875, 0.2219], ["As", 0.8858, 0.625, 0.2219], ["Al", 0.0, 0.25, 0.1775], ["In", 0.25, 0.0, 0.1775], ["Al", 0.0, 0.75, 0.1775], ["In", 0.25, 0.5, 0.1775], ["Al", 0.5, 0.25, 0.1775], ["In", 0.75, 0.0, 0.1775], ["Al", 0.5, 0.75, 0.1775], ["In", 0.75, 0.5, 0.1775], ["As", 0.1142, 0.125, 0.1332], ["As", 0.3858, 0.375, 0.1332], ["As", 0.1142, 0.625, 0.1332], ["As", 0.3858, 0.875, 0.1332], ["As", 0.6142, 0.125, 0.1332], ["As", 0.8858, 0.375, 0.1332], ["As", 0.6142, 0.625, 0.1332], ["As", 0.8858, 0.875, 0.1332], ["Al", 0.0009, 0.0027, 0.0896], ["In", 0.2513, 0.2493, 0.0888], ["Al", 0.9886, 0.5098, 0.0907], ["In", 0.2412, 0.7586, 0.0891], ["Al", 0.4986, 0.9961, 0.0877], ["In", 0.748, 0.2545, 0.0874], ["Al", 0.5003, 0.4983, 0.0877], ["In", 0.7496, 0.7434, 0.0859], ["As", 0.1053, 0.3827, 0.0529], ["As", 0.3805, 0.1192, 0.0435], ["As", 0.1027, 0.878, 0.0426], ["As", 0.3765, 0.6265, 0.0459], ["As", 0.6102, 0.3764, 0.0406], ["As", 0.9035, 0.1378, 0.0463], ["As", 0.5942, 0.8547, 0.0421], ["As", 0.8809, 0.6176, 0.0393], ["Al", 0.9973, 0.2862, 0.9994], ["In", 0.2551, 0.984, 0.9979], ["Al", 0.9977, 0.747, 0.9954], ["In", 0.2048, 0.5345, 0.0096], ["Al", 0.5301, 0.2122, 0.0027], ["In", 0.7531, 0.9966, 0.0218], ["Al", 0.4467, 0.7518, 0.9928], ["In", 0.7648, 0.4666, 0.9917], ["O", 0.9847, 0.9588, 0.6001], ["O", 0.5638, 0.1717, 0.8102], ["Si", 0.23, 0.0131, 0.9097], ["O", 0.1501, 0.1583, 0.6454], ["Al", 0.6329, 0.3904, 0.6202], ["Al", 0.6079, 0.8736, 0.886], ["Al", 0.1154, 0.0543, 0.6054], ["O", 0.4108, 0.3198, 0.5392], ["Si", 0.6279, 0.4779, 0.897], ["O", 0.0987, 0.669, 0.4699], ["O", 0.372, 0.5178, 0.6959], ["Si", 0.9093, 0.6724, 0.6217], ["O", 0.9338, 0.541, 0.6257], ["Si", 0.8898, 0.4885, 0.51], ["O", 0.5111, 0.9409, 0.847], ["O", 0.0556, 0.3944, 0.8282], ["Al", 0.1003, 0.7428, 0.6749], ["Al", 0.541, 0.0936, 0.8553], ["Al", 0.1375, 0.5993, 0.9234], ["Si", 0.1724, 0.3309, 0.9383], ["O", 0.2707, 0.4868, 0.5157], ["O", 0.1226, 0.7353, 0.8952], ["O", 0.6468, 0.1076, 0.4539], ["O", 0.153, 0.2061, 0.8021], ["Al", 0.7931, 0.9508, 0.768], ["Al", 0.5222, 0.6085, 0.5946], ["Al", 0.1967, 0.467, 0.815], ["O", 0.7835, 0.9576, 0.6592], ["O", 0.5109, 0.7273, 0.7837], ["O", 0.4791, 0.5161, 0.8907], ["O", 0.5159, 0.2063, 0.9501], ["O", 0.782, 0.3448, 0.6306], ["Al", 0.828, 0.1154, 0.8222], ["Si", 0.803, 0.8726, 0.9382], ["O", 0.2727, 0.3214, 0.6507], ["O", 0.0782, 0.884, 0.6835], ["Si", 0.0736, 0.8464, 0.5885], ["Al", 0.6639, 0.1055, 0.9454], ["O", 0.0329, 0.086, 0.7361], ["O", 0.0896, 0.3204, 0.9007], ["Si", 0.4433, 0.0161, 0.5199], ["Al", 0.1835, 0.1066, 0.7573], ["O", 0.6044, 0.029, 0.9022], ["O", 0.3385, 0.5571, 0.8215], ["O", 0.7348, 0.96, 0.5762], ["O", 0.6155, 0.7412, 0.5731], ["O", 0.2425, 0.694, 0.6632], ["O", 0.8894, 0.4292, 0.5528], ["O", 0.5615, 0.919, 0.6316], ["O", 0.1491, 0.934, 0.7672], ["O", 0.5922, 0.2891, 0.5847], ["Al", 0.3425, 0.6582, 0.7027], ["Al", 0.1409, 0.6162, 0.758], ["O", 0.6555, 0.7958, 0.6933], ["O", 0.1706, 0.4708, 0.9504], ["O", 0.2984, 0.6497, 0.9173], ["O", 0.3292, 0.8273, 0.9733], ["Al", 0.9899, 0.4051, 0.8788], ["O", 0.4803, 0.7499, 0.8832], ["O", 0.1172, 0.6801, 0.9707], ["O", 0.7754, 0.9955, 0.9581], ["Al", 0.3877, 0.4316, 0.6547], ["Al", 0.275, 0.1775, 0.8377], ["O", 0.4529, 0.7161, 0.6249], ["Al", 0.3961, 0.8541, 0.858], ["Si", 0.7506, 0.2725, 0.8894], ["O", 0.6147, 0.3263, 0.5081], ["O", 0.5676, 0.5222, 0.4734], ["O", 0.6758, 0.5075, 0.9399], ["O", 0.0735, 0.3625, 0.6821], ["O", 0.0422, 0.739, 0.6202], ["O", 0.8713, 0.7259, 0.664], ["O", 0.9306, 0.7514, 0.8374], ["O", 0.2322, 0.2503, 0.4988], ["O", 0.4942, 0.6603, 0.9556], ["O", 0.5244, 0.3588, 0.6582], ["O", 0.0003, 0.4584, 0.484], ["O", 0.0518, 0.8066, 0.5433], ["Si", 0.6572, 0.4594, 0.5023], ["O", 0.8543, 0.1406, 0.6177], ["Si", 0.1924, 0.1192, 0.5186], ["Al", 0.9188, 0.4108, 0.6034], ["Si", 0.8416, 0.8455, 0.8508], ["O", 0.3106, 0.0495, 0.526], ["O", 0.1842, 0.9205, 0.6003], ["Al", 0.3919, 0.1944, 0.9228], ["Al", 0.6826, 0.4855, 0.8098], ["O", 0.2986, 0.8973, 0.8935], ["O", 0.8564, 0.2224, 0.6933], ["Al", 0.2244, 0.7995, 0.9309], ["O", 0.0327, 0.5488, 0.887], ["Al", 0.3117, 0.6562, 0.6176], ["O", 0.572, 0.2745, 0.7404], ["Al", 0.6415, 0.0074, 0.6649], ["Al", 0.5414, 0.842, 0.7389], ["O", 0.9324, 0.86, 0.4732], ["O", 0.245, 0.6782, 0.5727], ["O", 0.6772, 0.5426, 0.8585], ["Si", 0.1297, 0.3041, 0.6431], ["Al", 0.5353, 0.7887, 0.66], ["O", 0.6731, 0.8631, 0.7693], ["Al", 0.4165, 0.4411, 0.8409], ["O", 0.627, 0.5334, 0.6175], ["Si", 0.5972, 0.2888, 0.7878], ["O", 0.8842, 0.8912, 0.7321], ["O", 0.3763, 0.3726, 0.4602], ["O", 0.9935, 0.2965, 0.7596], ["O", 0.7832, 0.4388, 0.4812], ["O", 0.7357, 0.1649, 0.8578], ["Al", 0.9151, 0.1775, 0.7371], ["O", 0.9484, 0.1909, 0.829], ["O", 0.4259, 0.1608, 0.6873], ["O", 0.5597, 0.9889, 0.7087], ["Al", 0.7384, 0.6785, 0.5458], ["Al", 0.8028, 0.8304, 0.6891], ["O", 0.8894, 0.8036, 0.9668], ["Al", 0.514, 0.7496, 0.5221], ["O", 0.1308, 0.1316, 0.5609], ["O", 0.2146, 0.2408, 0.7288], ["O", 0.6635, 0.7491, 0.5013], ["O", 0.1678, 0.4643, 0.7612], ["Al", 0.3707, 0.6831, 0.794], ["O", 0.3013, 0.0729, 0.7972], ["Si", 0.7944, 0.2163, 0.651], ["Al", 0.9946, 0.7422, 0.5016], ["Al", 0.2728, 0.1806, 0.6839], ["Al", 0.5486, 0.2452, 0.6907], ["Si", 0.3206, 0.364, 0.5066], ["Al", 0.4177, 0.0332, 0.7187], ["O", 0.4947, 0.903, 0.5446], ["O", 0.3154, 0.0754, 0.9419], ["O", 0.7224, 0.3465, 0.7949], ["Si", 0.0342, 0.2711, 0.8069], ["Al", 0.3185, 0.6212, 0.5329], ["O", 0.4168, 0.9243, 0.7556], ["O", 0.304, 0.3091, 0.929], ["O", 0.1214, 0.6134, 0.8125], ["O", 0.122, 0.2513, 0.9739], ["Al", 0.0478, 0.6746, 0.8543], ["O", 0.5195, 0.1257, 0.5338], ["O", 0.3157, 0.8098, 0.8173], ["O", 0.7534, 0.2177, 0.9332], ["O", 0.8097, 0.1034, 0.7677], ["O", 0.6818, 0.8163, 0.9272], ["O", 0.6611, 0.1639, 0.6629], ["O", 0.2942, 0.3517, 0.836], ["O", 0.8423, 0.958, 0.8198], ["O", 0.9064, 0.3788, 0.9777], ["O", 0.4547, 0.9732, 0.4744], ["Si", 0.4367, 0.6419, 0.9128], ["O", 0.706, 0.8042, 0.8467], ["Al", 0.0407, 0.935, 0.7292], ["O", 0.8813, 0.6352, 0.51], ["O", 0.2819, 0.6746, 0.7516], ["O", 0.8393, 0.7135, 0.5832], ["Al", 0.118, 0.3529, 0.7309], ["O", 0.0481, 0.3346, 0.6066], ["O", 0.2694, 0.0481, 0.7126], ["Al", 0.8404, 0.9957, 0.6091], ["O", 0.1952, 0.0964, 0.8744], ["O", 0.4652, 0.6191, 0.5454], ["O", 0.8508, 0.3615, 0.8792], ["O", 0.3654, 0.7323, 0.4968], ["Al", 0.6555, 0.7336, 0.7995], ["O", 0.4111, 0.1641, 0.8702], ["O", 0.3839, 0.5209, 0.6125], ["O", 0.0672, 0.6655, 0.7181], ["O", 0.1131, 0.0614, 0.4835], ["Si", 0.5366, 0.2614, 0.5424], ["Al", 0.29, 0.9264, 0.7835], ["O", 0.1505, 0.9382, 0.9409], ["O", 0.6873, 0.5378, 0.5399], ["O", 0.4488, 0.7658, 0.7025], ["O", 0.7135, 0.6081, 0.7844], ["O", 0.6383, 0.1142, 0.9993], ["O", 0.6276, 0.3429, 0.8857], ["Al", 0.6096, 0.8907, 0.5813], ["O", 0.865, 0.8969, 0.8945], ["O", 0.5299, 0.4065, 0.8085]]}, "definitions": "The barrier for holes is the channel's valence edge less the insulator's, and that for electrons is the insulator's conduction edge less the channel's. By our own rule, the glass's valence edge passes over one filled level for every 20 anions, which in oxides usually puts it 0.2 to 0.7 eV under the highest, and with nitrogen can put it further. Its conduction edge passes over up to as many empty levels that are spread over fewer than ten atoms.", "run_times": ["r²SCAN and HSE06 on the channel's crystal in our DFT code (8 atoms): 322 s on 16 vCPUs (Intel Xeon).", "melt, quench and vibrations of the glass with PET-MAD, 6 runs (122 atoms): 1,939 to 2,261 s each on 4 vCPUs (AMD EPYC, Intel Xeon).", "r²SCAN relaxation of the glass in our DFT code, 6 runs (122 atoms): 97 to 336 s each on 16 vCPUs (AMD EPYC, Intel Xeon).", "levels of the glass in our DFT code, once with HSE06 and twice with dielectric-dependent PBE0, 6 runs (122 atoms): 254 to 381 s each on 16 vCPUs (Intel Xeon).", "melt and quench of the insulator on the channel with PET-MAD, 10 runs (267 atoms): 872 to 1,167 s each on 16 vCPUs (AMD EPYC, Intel Xeon).", "r²SCAN relaxation of the stack in our DFT code, 10 runs (267 atoms): 198 to 991 s each on 16 vCPUs (AMD EPYC, Intel Xeon)."]}